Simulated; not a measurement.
{"formula": "Sr4As3", "space_group": "Pbam", "property": "electric field gradients and quadrupole couplings", "method": {"name": "r²SCAN+rVV10", "program": "our DFT code", "known_error": "In our tests on 74 crystals, 83 quadrupole couplings of various elements lay typically 10% from the measured ones, and within 25% four times in five, though small ones can be far off."}, "notes": ["The gradients are for atoms at rest. Vzz is the tensor's principal value of largest size. A coupling is the size of eQVzz/h, for the isotope's tabulated quadrupole moment Q (Stone, IAEA, INDC(NDS)-0833, 2021). A site's number counts its element's sites in the structure's order."], "caution": "Some of these results are doubtful; see the notes after them.", "structure": {"cell": {"a": 12.158, "b": 12.76, "c": 10.953}, "sites": [["Sr", "4e", 0, 0, 0.1843], ["Sr", "4g", 0.1024, 0.2933, 0], ["Sr", "4g", 0.226, 0.5779, 0], ["Sr", "4h", 0.1241, 0.1339, 0.5], ["Sr", "8i", 0.0951, 0.7357, 0.2757], ["Sr", "8i", 0.1745, 0.4333, 0.3221], ["As", "4f", 0, 0.5, 0.1162], ["As", "4g", 0.1391, 0.8578, 0], ["As", "4h", 0.0375, 0.592, 0.5], ["As", "4h", 0.1358, 0.8863, 0.5], ["As", "8i", 0.1628, 0.1772, 0.2341]], "relaxed_in": "r²SCAN+rVV10", "starting_structure": "a measured one from the Crystallography Open Database"}, "values": {"sites": {"Sr1": {"Vzz_1e21_V_per_m2": -8.84, "asymmetry": 0.02, "isotope": "87Sr", "quadrupole_coupling_size_MHz": 65.2, "highest_NQR_line_MHz": 10.9}, "Sr2": {"Vzz_1e21_V_per_m2": -3.69, "asymmetry": 0.36, "isotope": "87Sr", "quadrupole_coupling_size_MHz": 27.2, "highest_NQR_line_MHz": 4.49}, "Sr3": {"Vzz_1e21_V_per_m2": -2.69, "asymmetry": 0.76, "isotope": "87Sr", "quadrupole_coupling_size_MHz": 19.8, "highest_NQR_line_MHz": 3.14}, "Sr4": {"Vzz_1e21_V_per_m2": -8.92, "asymmetry": 0.2, "isotope": "87Sr", "quadrupole_coupling_size_MHz": 65.8, "highest_NQR_line_MHz": 10.9}, "Sr5": {"Vzz_1e21_V_per_m2": 4.76, "asymmetry": 0.77, "isotope": "87Sr", "quadrupole_coupling_size_MHz": 35.1, "highest_NQR_line_MHz": 5.56}, "Sr6": {"Vzz_1e21_V_per_m2": -4.19, "asymmetry": 0.8, "isotope": "87Sr", "quadrupole_coupling_size_MHz": 30.9, "highest_NQR_line_MHz": 4.88}, "As1": {"Vzz_1e21_V_per_m2": 31.4, "asymmetry": 0.19, "Vzz_axis": "along c (towards a neighbouring As)", "isotope": "75As", "quadrupole_coupling_size_MHz": 236, "highest_NQR_line_MHz": 119}, "As2": {"Vzz_1e21_V_per_m2": -6.4, "asymmetry": 0.06, "Vzz_axis": "at 42° to its shortest bond (to Sr)", "isotope": "75As", "quadrupole_coupling_size_MHz": 48.1, "highest_NQR_line_MHz": 24.1}, "As3": {"Vzz_1e21_V_per_m2": 26.0, "asymmetry": 0.25, "Vzz_axis": "towards a neighbouring As", "isotope": "75As", "quadrupole_coupling_size_MHz": 195, "highest_NQR_line_MHz": 98.6}, "As4": {"Vzz_1e21_V_per_m2": -4.82, "asymmetry": 0.54, "Vzz_axis": "at 42° to its shortest bond (to Sr)", "isotope": "75As", "quadrupole_coupling_size_MHz": 36.2, "highest_NQR_line_MHz": 19.0}, "As5": {"Vzz_1e21_V_per_m2": 9.17, "asymmetry": 0.31, "Vzz_axis": "at 90° to its shortest bond (to Sr)", "isotope": "75As", "quadrupole_coupling_size_MHz": 69.0, "highest_NQR_line_MHz": 35.0}}}, "ground_state": {"method": "r²SCAN+rVV10", "program": "our DFT code", "energy_above_hull_meV_per_atom": 0, "magnetic_order": "none"}, "notes_on_the_results": {"notes": ["By Löwdin's projections, As1's p orbital along the axis of Vzz holds 0.93 electrons, and the two across it 1.44 each on average; As3's p orbital along the axis of Vzz holds 0.96 electrons, and the two across it 1.42 each on average; As5's p orbital along the axis of Vzz holds 1.31 electrons, and the two across it 1.39 each on average. These counts move charge from anions to cations, so they compare only between sites with like neighbours, and to about 0.03 electron. In our tests such counts followed large changes of a gradient, but not always those of about 10%.", "Where the asymmetry is near 1, Vzz's sign and axis say little.", "The remaining notes are on the crystal's structure and ground state.", "An estimate puts this formula's other structure higher. It rests on a stored DFT result in ABINIT's r²SCAN, shifted by a fit to the scale of our DFT code's r²SCAN+rVV10. Only the shift depends on a structure that a learned potential relaxed.", "At its size, the gap in r²SCAN+rVV10 is typically 20 to 40% too narrow, by our tests, and can be under half the real one."]}, "run_times": {"this_property": ["Our DFT code, r²SCAN+rVV10 single point with electric field gradients (56 atoms, 36 k-points): 80 s on 16 vCPUs (AMD EPYC).", "Our DFT code, r²SCAN+rVV10 single point (56 atoms, 36 k-points): 1.7 min on 16 vCPUs (AMD EPYC).", "Together these used 49 vCPU-minutes."]}}